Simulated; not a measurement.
{"material": "amorphous Y₀.₈Si₀.₂O₁.₆ on InGaSb₂", "family": "amorphous insulators on silicon, germanium and other cubic channels", "design": {"channel": "InGaSb2", "host": "Y", "guest": "Si", "share": 0.2, "nitrogen": 0}, "what": "one cell of amorphous Y₀.₈Si₀.₂O₁.₆", "formula": "Y32O64Si8", "method": "Quenched from the melt with the learned potential PET-MAD, which also gave the vibrations, and relaxed with its cell in r²SCAN (our DFT code). The gap with vibrations is from one snapshot, so its difference from the gap at rest is noisy. A gap is at Γ. It passes over one filled level for every 20 anions, and up to as many empty ones that are spread over fewer than ten atoms. The optical permittivity is from r²SCAN in VASP.", "check_against_measurements": {"summary": "This method failed its check, against internal photoemission from one group on 12 channels and photoemission from seven groups on silicon. Between channels, a change in the insulator's conduction edge over the channel's valence edge was 0.68 eV off (root mean square), where 0.5 was allowed and predicting no change gives 0.70. A change of insulator was 0.69 eV off for electrons, against 0.64, and 0.87 for holes, against 0.92. Without silica, both were about twice as far off as predicting no change. Against internal photoemission, the conduction edges of insulators other than silica lay 0.5 eV too low on silicon, on average, and 0.5 eV too high on germanium. Barriers for holes were 0.7 eV too high on average, and Al₂O₃'s and HfO₂'s on silicon 0.9 to 2.3 eV too high. Nine of the alloy channels weren't compared, SiGe among them. The channel's gap, which the barrier for electrons subtracts, is unchecked, as are the density, the permittivity and the bonds.", "properties": {}}, "caveats": ["By our own rule, a cell is partly crystallised if its cations' strongest Bragg peak is over half a perfect crystal's. Glassy ones have 0.15 to 0.4 of it, and some lie between.", "The hybrid's gaps of these glasses can miss those of real films by about 2 eV either way. Silica's is 9.9 eV against a measured 8.9 (Afanas'ev and Stesmans, 2000)."], "quench_ps": 13.8, "partly_crystallised": false, "density_g_cm3": 4.629, "optical_permittivity_zz": 3.492, "gap_ev": {"r2scan": 4.348, "hse06": 5.364, "dielectric_dependent_pbe0": 6.437, "dielectric_dependent_pbe0_with_vibrations": 6.281}, "cations": {"Si": {"anions_around": 4.0, "median_bond_angstrom": 1.633}, "Y": {"anions_around": 6.531, "median_bond_angstrom": 2.312}}, "largest_force_left_ev_angstrom": 0.018, "structure_from_learned_potential": {"lattice_angstrom": [[11.394, 0.0, 0.0], [0.0, 11.394, 0.0], [0.0, 0.0, 11.394]], "sites_fractional": [["O", 0.2108, 0.9716, 0.7495], ["O", 0.2916, 0.5149, 0.1974], ["Y", 0.3227, 0.4423, 0.7264], ["O", 0.53, 0.0716, 0.174], ["Si", 0.2157, 0.8787, 0.2659], ["Y", 0.6125, 0.9365, 0.7317], ["O", 0.1678, 0.4013, 0.8176], ["O", 0.4339, 0.8891, 0.8361], ["Y", 0.0524, 0.9637, 0.869], ["O", 0.5363, 0.2407, 0.5401], ["O", 0.9024, 0.6728, 0.1705], ["Y", 0.7112, 0.273, 0.4267], ["Y", 0.6801, 0.1469, 0.9981], ["O", 0.0891, 0.1425, 0.5117], ["O", 0.5096, 0.4989, 0.1101], ["Y", 0.8486, 0.7529, 0.7229], ["Y", 0.0472, 0.7328, 0.0636], ["O", 0.9645, 0.9077, 0.7163], ["Y", 0.469, 0.9535, 0.0117], ["O", 0.5576, 0.0819, 0.8614], ["Y", 0.7509, 0.5559, 0.2472], ["Y", 0.1039, 0.9582, 0.5813], ["Si", 0.5412, 0.1329, 0.2996], ["Si", 0.5998, 0.4277, 0.028], ["O", 0.6655, 0.7074, 0.1664], ["Y", 0.7968, 0.9878, 0.4908], ["O", 0.6857, 0.7771, 0.8361], ["O", 0.4355, 0.0913, 0.3914], ["Y", 0.6466, 0.6855, 0.501], ["O", 0.0215, 0.3633, 0.465], ["O", 0.4087, 0.2758, 0.7731], ["Y", 0.9407, 0.7598, 0.3467], ["O", 0.5439, 0.2756, 0.2975], ["Si", 0.1799, 0.4726, 0.1153], ["O", 0.2848, 0.1699, 0.1944], ["O", 0.2292, 0.3529, 0.0553], ["Y", 0.4543, 0.6541, 0.2243], ["Si", 0.4491, 0.1275, 0.5334], ["O", 0.8712, 0.177, 0.4836], ["O", 0.0995, 0.0947, 0.058], ["O", 0.7364, 0.6, 0.6606], ["Si", 0.9983, 0.225, 0.4383], ["Y", 0.3665, 0.0891, 0.7784], ["O", 0.3127, 0.3393, 0.3716], ["Y", 0.878, 0.4897, 0.5679], ["O", 0.5511, 0.2936, 0.0359], ["O", 0.1389, 0.5696, 0.022], ["Y", 0.1011, 0.2675, 0.9241], ["O", 0.8375, 0.1619, 0.1133], ["O", 0.1302, 0.7699, 0.888], ["O", 0.0092, 0.1446, 0.8126], ["O", 0.3159, 0.1558, 0.5698], ["Y", 0.5555, 0.6261, 0.7659], ["Y", 0.8191, 0.4499, 0.8929], ["O", 0.7358, 0.4378, 0.0782], ["O", 0.9348, 0.8908, 0.0182], ["O", 0.2878, 0.7604, 0.2843], ["O", 0.6122, 0.4724, 0.8898], ["O", 0.2016, 0.7691, 0.5968], ["Y", 0.2396, 0.158, 0.3857], ["O", 0.1969, 0.5321, 0.5967], ["O", 0.492, 0.7409, 0.6221], ["O", 0.896, 0.6429, 0.9019], ["Y", 0.6263, 0.8883, 0.233], ["Y", 0.59, 0.3054, 0.7288], ["O", 0.9638, 0.8996, 0.474], ["O", 0.365, 0.6074, 0.8092], ["O", 0.6589, 0.0846, 0.3663], ["O", 0.8143, 0.3817, 0.3157], ["O", 0.7482, 0.3487, 0.5964], ["Y", 0.187, 0.4863, 0.3793], ["O", 0.4831, 0.0187, 0.6156], ["Y", 0.9373, 0.0156, 0.1721], ["Si", 0.1221, 0.6505, 0.5719], ["O", 0.0812, 0.6462, 0.4359], ["Y", 0.8662, 0.2114, 0.7047], ["O", 0.3613, 0.5866, 0.4224], ["Y", 0.4685, 0.4306, 0.4549], ["O", 0.2642, 0.9509, 0.1491], ["O", 0.9318, 0.4233, 0.7423], ["O", 0.0807, 0.4451, 0.2157], ["Y", 0.0663, 0.5561, 0.834], ["O", 0.2236, 0.951, 0.3905], ["O", 0.968, 0.3795, 0.9921], ["Y", 0.9244, 0.3237, 0.1741], ["O", 0.5335, 0.7876, 0.373], ["O", 0.4695, 0.8139, 0.1266], ["O", 0.6748, 0.9449, 0.0436], ["O", 0.8188, 0.6302, 0.4211], ["Y", 0.2897, 0.7833, 0.7831], ["O", 0.5055, 0.4686, 0.6434], ["O", 0.595, 0.5355, 0.3658], ["Si", 0.2374, 0.082, 0.0942], ["O", 0.7388, 0.0756, 0.6609], ["O", 0.0053, 0.6442, 0.6554], ["Y", 0.3928, 0.3355, 0.1629], ["O", 0.7277, 0.8405, 0.5877], ["O", 0.0787, 0.8537, 0.2266], ["O", 0.0211, 0.1889, 0.2997], ["Y", 0.7681, 0.7748, 0.0158], ["O", 0.7471, 0.266, 0.8496], ["O", 0.8167, 0.9102, 0.2869], ["Y", 0.369, 0.7718, 0.4718], ["O", 0.3123, 0.0889, 0.9732]]}, "structure_after_r2scan": {"lattice_angstrom": [[11.654, -0.282, -0.107], [-0.282, 11.219, 0.098], [-0.107, 0.098, 11.24]], "sites_fractional": [["O", 0.204, 0.9744, 0.7526], ["O", 0.302, 0.5234, 0.1921], ["Y", 0.3249, 0.4445, 0.7473], ["O", 0.5363, 0.0717, 0.1662], ["Si", 0.2156, 0.8664, 0.2634], ["Y", 0.609, 0.9336, 0.7188], ["O", 0.1625, 0.387, 0.8148], ["O", 0.4256, 0.8875, 0.8296], ["Y", 0.05, 0.9635, 0.8647], ["O", 0.5293, 0.2277, 0.5446], ["O", 0.8886, 0.6604, 0.1689], ["Y", 0.7092, 0.2631, 0.4376], ["Y", 0.6817, 0.1495, 0.0016], ["O", 0.0949, 0.1527, 0.5059], ["O", 0.5288, 0.4964, 0.1226], ["Y", 0.8486, 0.757, 0.7263], ["Y", 0.0304, 0.7159, 0.0509], ["O", 0.9589, 0.9232, 0.7026], ["Y", 0.4732, 0.9517, 0.0043], ["O", 0.5604, 0.088, 0.8471], ["Y", 0.7336, 0.5518, 0.2504], ["Y", 0.1106, 0.9667, 0.5762], ["Si", 0.5419, 0.1298, 0.2949], ["Si", 0.6059, 0.423, 0.0341], ["O", 0.6628, 0.7125, 0.173], ["Y", 0.814, 0.9858, 0.491], ["O", 0.6856, 0.7817, 0.8368], ["O", 0.4325, 0.0841, 0.3793], ["Y", 0.6464, 0.6829, 0.505], ["O", 0.0351, 0.3765, 0.4596], ["O", 0.4022, 0.2734, 0.7756], ["Y", 0.9424, 0.7551, 0.3423], ["O", 0.5477, 0.2742, 0.2993], ["Si", 0.1904, 0.4811, 0.1073], ["O", 0.2922, 0.1637, 0.1864], ["O", 0.2325, 0.357, 0.055], ["Y", 0.4595, 0.6578, 0.2267], ["Si", 0.443, 0.1107, 0.5241], ["O", 0.8803, 0.1874, 0.4885], ["O", 0.1104, 0.084, 0.0524], ["O", 0.7391, 0.5983, 0.6655], ["Si", 0.0049, 0.236, 0.4361], ["Y", 0.3632, 0.0826, 0.7739], ["O", 0.3139, 0.3414, 0.3616], ["Y", 0.8705, 0.4945, 0.5592], ["O", 0.5482, 0.2893, 0.0349], ["O", 0.1518, 0.5759, 0.0081], ["Y", 0.0892, 0.2662, 0.9372], ["O", 0.847, 0.1695, 0.1081], ["O", 0.117, 0.7693, 0.8778], ["O", 0.9932, 0.1454, 0.8248], ["O", 0.3137, 0.1366, 0.5602], ["Y", 0.5592, 0.6262, 0.7751], ["Y", 0.8164, 0.4551, 0.8884], ["O", 0.7411, 0.4272, 0.0829], ["O", 0.9326, 0.8889, 0.0167], ["O", 0.2941, 0.7575, 0.2995], ["O", 0.6185, 0.475, 0.8971], ["O", 0.2017, 0.7879, 0.5901], ["Y", 0.2368, 0.1572, 0.3748], ["O", 0.1908, 0.5758, 0.6643], ["O", 0.5063, 0.7418, 0.6269], ["O", 0.8942, 0.6453, 0.9023], ["Y", 0.6319, 0.8946, 0.2357], ["Y", 0.5842, 0.2953, 0.7361], ["O", 0.9724, 0.8979, 0.4654], ["O", 0.3803, 0.6095, 0.8306], ["O", 0.6555, 0.0769, 0.3643], ["O", 0.8124, 0.3868, 0.3311], ["O", 0.7385, 0.35, 0.6008], ["Y", 0.1919, 0.4941, 0.3725], ["O", 0.4698, 0.992, 0.5986], ["Y", 0.9424, 0.0222, 0.1657], ["Si", 0.1169, 0.666, 0.5814], ["O", 0.0849, 0.6374, 0.444], ["Y", 0.8612, 0.2143, 0.7087], ["O", 0.3516, 0.5775, 0.4565], ["Y", 0.4635, 0.4239, 0.467], ["O", 0.2663, 0.937, 0.1434], ["O", 0.9271, 0.4222, 0.7362], ["O", 0.0884, 0.459, 0.2054], ["Y", 0.0644, 0.544, 0.8204], ["O", 0.2102, 0.9562, 0.3758], ["O", 0.9674, 0.3928, 0.9887], ["Y", 0.9182, 0.3433, 0.1773], ["O", 0.5346, 0.7864, 0.3755], ["O", 0.4736, 0.8145, 0.126], ["O", 0.6774, 0.9492, 0.0416], ["O", 0.8113, 0.6326, 0.4207], ["Y", 0.2801, 0.771, 0.7887], ["O", 0.5031, 0.4656, 0.6546], ["O", 0.5828, 0.537, 0.3734], ["Si", 0.2462, 0.07, 0.0873], ["O", 0.7317, 0.0796, 0.6465], ["O", 0.9928, 0.6562, 0.648], ["Y", 0.3941, 0.3381, 0.165], ["O", 0.7321, 0.8414, 0.586], ["O", 0.0847, 0.8248, 0.2187], ["O", 0.0181, 0.2006, 0.2944], ["Y", 0.7645, 0.7789, 0.0197], ["O", 0.7452, 0.2671, 0.8514], ["O", 0.8237, 0.9131, 0.2821], ["Y", 0.3794, 0.7762, 0.4834], ["O", 0.3223, 0.079, 0.9694]]}, "run_times": ["r²SCAN and HSE06 on the channel's crystal in our DFT code (8 atoms): 296 s on 16 vCPUs (Intel Xeon).", "melt, quench and vibrations of the glass with PET-MAD, 6 runs (104 atoms): 2,905 to 3,006 s each on 4 vCPUs (AMD EPYC).", "r²SCAN relaxation of the glass in our DFT code, 6 runs (104 atoms): 149 to 583 s each on 16 vCPUs (AMD EPYC, Intel Xeon).", "levels of the glass in our DFT code, once with HSE06 and twice with dielectric-dependent PBE0, 6 runs (104 atoms): 224 to 432 s each on 16 vCPUs (AMD EPYC, Intel Xeon).", "melt and quench of the insulator on the channel with PET-MAD, 10 runs (269 atoms): 813 to 1,860 s each on 16 vCPUs (AMD EPYC).", "r²SCAN relaxation of the stack in our DFT code, 10 runs (269 atoms): 345 to 575 s each on 16 vCPUs (AMD EPYC, Intel Xeon)."]}